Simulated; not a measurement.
{"formula": "Ba3Ag2Au4", "space_group": "C2/m", "property": "plasma frequency and Fermi velocity", "method": {"name": "r²SCAN", "program": "The DFT code and BoltzTraP2 26.3.1", "known_error": "In our tests on 28 metals, its plasma frequencies missed the measured ones by 13% in the median and were mostly too high, most of all in the magnets Fe and FeSn, at 1.7 and 2.6 times the measured."}, "notes": ["BoltzTraP2 interpolated the bands from 614 irreducible k-points. The sums over the Fermi surface are at 300 K, without spin–orbit coupling. The plasma frequency is Drude's, unscreened. All electrons are taken to have one mean free path λ, which isn't calculated. Correlations that make electrons heavier are left out."], "structure": {"cell": {"a": 11.95, "b": 4.828, "c": 9.405, "beta": 107.67}, "sites": [["Ba", "2a", 0, 0, 0], ["Ba", "4i", 0.3362, 0, 0.3293], ["Ag", "4i", 0.3853, 0, 0.7185], ["Au", "4i", 0.0599, 0, 0.3912], ["Au", "4i", 0.2801, 0, 0.9438]], "relaxed_in": "r²SCAN", "starting_structure": "a calculated one from the Alexandria database"}, "values": {"plasma_frequency_eV": 3.64, "rms_fermi_velocity_1e5_m_per_s": 7.05, "resistivity_times_mean_free_path_1e-16_ohm_m2": 27.0, "lowest_plasma_frequency_eV": 2.82, "highest_plasma_frequency_eV": 4.08, "resistivity_times_mean_free_path_along_best_axis_1e-16_ohm_m2": 22.0, "resistivity_times_mean_free_path_along_worst_axis_1e-16_ohm_m2": 42.1}, "ground_state": {"method": "r²SCAN", "program": "dft", "energy_above_hull_meV_per_atom": 1, "magnetic_order": "none"}, "notes_on_the_results": {"notes": ["The plasma frequency is 4.08 eV along b, 3.90 at 8° from [10−1] and 2.82 at 6° from [101], with a root mean square of 3.64. On their own k-mesh, these sums have 0.29 states per eV and atom at the Fermi level.", "The resistivity times λ is 22.0 × 10⁻¹⁶ Ω m² along b, 23.9 at 6° from [10−1] and 42.1 at 8° from [101], with a harmonic mean of 27.0."]}, "run_times": {"this_property": ["r²SCAN single point with band energies, 5 runs (9 atoms, 192 k-points): from 13 s (bands at 86 k-points) to 27 s (bands at 320 k-points) on 16 vCPUs (AMD EPYC), summing to 1.8 min.", "BoltzTraP2, band interpolation and Boltzmann transport, 3 runs (9 atoms, 6 bands): from 4 s (86 irreducible k-points) to 8 s (614 irreducible k-points) on 4 vCPUs, summing to 17 s.", "Together these used 29 vCPU-minutes."]}}